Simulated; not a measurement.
{"formula": "C9H19ClN2O2S2Si", "space_group": "Pc", "property": "electric field gradients and quadrupole couplings", "method": {"name": "r²SCAN+rVV10", "program": "dft", "known_error": "In our tests on 74 crystals, 83 quadrupole couplings of various elements lay typically 10% from the measured ones, and within 25% four times in five, though small ones can be far off."}, "notes": ["The gradients are for atoms at rest. Vzz is the tensor's principal value of largest size. A coupling is the size of eQVzz/h, for the isotope's tabulated quadrupole moment Q (Stone, IAEA, INDC(NDS)-0833, 2021). A site's number counts its element's sites in the structure's order.", "Our tests had no ²H, and no ¹⁴N in a molecule. Where water or a CH₃, NH₃ or NH₄ group turns, a measured coupling is an average, and can be far smaller.", "The remaining notes are on the crystal's structure and ground state.", "In a crystal of molecules, the gap in r²SCAN+rVV10 was typically 35 to 45% narrower than by G₀W₀ in our tests."], "caution": "Some of these results are doubtful; see the notes after them.", "values": {"sites": {"N1": {"Vzz_1e21_V_per_m2": -6.97, "asymmetry": 0.03, "isotope": "14N", "quadrupole_coupling_size_MHz": 3.44, "highest_NQR_line_MHz": 2.61}, "N2": {"Vzz_1e21_V_per_m2": -6.53, "asymmetry": 0.04, "isotope": "14N", "quadrupole_coupling_size_MHz": 3.23, "highest_NQR_line_MHz": 2.46}, "H1": {"Vzz_1e21_V_per_m2": 2.72, "asymmetry": 0.09, "isotope": "2H", "quadrupole_coupling_size_MHz": 0.188, "highest_NQR_line_MHz": 0.145}, "H2": {"Vzz_1e21_V_per_m2": 2.52, "asymmetry": 0.1, "isotope": "2H", "quadrupole_coupling_size_MHz": 0.174, "highest_NQR_line_MHz": 0.135}, "H3": {"Vzz_1e21_V_per_m2": 2.7, "asymmetry": 0.06, "isotope": "2H", "quadrupole_coupling_size_MHz": 0.187, "highest_NQR_line_MHz": 0.143}, "H4": {"Vzz_1e21_V_per_m2": 2.73, "asymmetry": 0.07, "isotope": "2H", "quadrupole_coupling_size_MHz": 0.189, "highest_NQR_line_MHz": 0.145}, "H5": {"Vzz_1e21_V_per_m2": 2.79, "asymmetry": 0.08, "isotope": "2H", "quadrupole_coupling_size_MHz": 0.193, "highest_NQR_line_MHz": 0.148}, "H6": {"Vzz_1e21_V_per_m2": 2.68, "asymmetry": 0.09, "isotope": "2H", "quadrupole_coupling_size_MHz": 0.185, "highest_NQR_line_MHz": 0.143}, "H7": {"Vzz_1e21_V_per_m2": 2.56, "asymmetry": 0.09, "isotope": "2H", "quadrupole_coupling_size_MHz": 0.177, "highest_NQR_line_MHz": 0.137}, "H8": {"Vzz_1e21_V_per_m2": 2.8, "asymmetry": 0.09, "isotope": "2H", "quadrupole_coupling_size_MHz": 0.194, "highest_NQR_line_MHz": 0.15}, "H9": {"Vzz_1e21_V_per_m2": 2.84, "asymmetry": 0.02, "isotope": "2H", "quadrupole_coupling_size_MHz": 0.197, "highest_NQR_line_MHz": 0.149}, "H10": {"Vzz_1e21_V_per_m2": 2.81, "asymmetry": 0.03, "isotope": "2H", "quadrupole_coupling_size_MHz": 0.194, "highest_NQR_line_MHz": 0.147}, "H11": {"Vzz_1e21_V_per_m2": 2.82, "asymmetry": 0.02, "isotope": "2H", "quadrupole_coupling_size_MHz": 0.195, "highest_NQR_line_MHz": 0.147}, "H12": {"Vzz_1e21_V_per_m2": 2.49, "asymmetry": 0.02, "isotope": "2H", "quadrupole_coupling_size_MHz": 0.172, "highest_NQR_line_MHz": 0.13}, "H13": {"Vzz_1e21_V_per_m2": 2.67, "asymmetry": 0.06, "isotope": "2H", "quadrupole_coupling_size_MHz": 0.185, "highest_NQR_line_MHz": 0.141}, "H14": {"Vzz_1e21_V_per_m2": 2.59, "asymmetry": 0.04, "isotope": "2H", "quadrupole_coupling_size_MHz": 0.179, "highest_NQR_line_MHz": 0.136}, "H15": {"Vzz_1e21_V_per_m2": 2.45, "asymmetry": 0.05, "isotope": "2H", "quadrupole_coupling_size_MHz": 0.169, "highest_NQR_line_MHz": 0.129}, "H16": {"Vzz_1e21_V_per_m2": 2.67, "asymmetry": 0.09, "isotope": "2H", "quadrupole_coupling_size_MHz": 0.184, "highest_NQR_line_MHz": 0.142}, "H17": {"Vzz_1e21_V_per_m2": 2.66, "asymmetry": 0.05, "isotope": "2H", "quadrupole_coupling_size_MHz": 0.184, "highest_NQR_line_MHz": 0.14}, "H18": {"Vzz_1e21_V_per_m2": 2.68, "asymmetry": 0.08, "isotope": "2H", "quadrupole_coupling_size_MHz": 0.185, "highest_NQR_line_MHz": 0.142}, "H19": {"Vzz_1e21_V_per_m2": 2.74, "asymmetry": 0.07, "isotope": "2H", "quadrupole_coupling_size_MHz": 0.189, "highest_NQR_line_MHz": 0.145}, "Si": {"Vzz_1e21_V_per_m2": 5.93, "asymmetry": 0.99}, "C1": {"Vzz_1e21_V_per_m2": 3.67, "asymmetry": 0.02}, "C2": {"Vzz_1e21_V_per_m2": 3.86, "asymmetry": 0.17}, "C3": {"Vzz_1e21_V_per_m2": 3.92, "asymmetry": 0.22}, "C4": {"Vzz_1e21_V_per_m2": 3.06, "asymmetry": 0.76}, "C5": {"Vzz_1e21_V_per_m2": -0.64, "asymmetry": 0.52}, "C6": {"Vzz_1e21_V_per_m2": 2.2, "asymmetry": 0.65}, "C7": {"Vzz_1e21_V_per_m2": 2.34, "asymmetry": 0.68}, "C8": {"Vzz_1e21_V_per_m2": 3.18, "asymmetry": 0.8}, "C9": {"Vzz_1e21_V_per_m2": 3.87, "asymmetry": 0.17}, "O1": {"Vzz_1e21_V_per_m2": 12.1, "asymmetry": 0.65, "isotope": "17O", "quadrupole_coupling_size_MHz": 7.48, "highest_NQR_line_MHz": 2.1}, "O2": {"Vzz_1e21_V_per_m2": 12.1, "asymmetry": 0.49, "isotope": "17O", "quadrupole_coupling_size_MHz": 7.52, "highest_NQR_line_MHz": 2.16}, "S1": {"Vzz_1e21_V_per_m2": 20.1, "asymmetry": 0.83, "isotope": "33S", "quadrupole_coupling_size_MHz": 33.7, "highest_NQR_line_MHz": 18.7}, "S2": {"Vzz_1e21_V_per_m2": 21.1, "asymmetry": 0.84, "isotope": "33S", "quadrupole_coupling_size_MHz": 35.4, "highest_NQR_line_MHz": 19.7}, "Cl": {"Vzz_1e21_V_per_m2": 1.5, "asymmetry": 0.99, "isotope": "35Cl", "quadrupole_coupling_size_MHz": 2.96, "highest_NQR_line_MHz": 1.71}}}, "structure": {"cell": {"a": 7.861, "b": 9.21, "c": 12.449, "beta": 127.83}, "sites": [["N", "2a", 0.0071, 0.1456, 0.0055], ["N", "2a", 0.1886, 0.2661, 0.3068], ["H", "2a", 0.0119, 0.4355, 0.3101], ["H", "2a", 0.049, 0.0861, 0.3253], ["H", "2a", 0.0991, 0.1853, 0.8823], ["H", "2a", 0.2036, 0.0241, 0.6318], ["H", "2a", 0.1984, 0.3123, 0.0151], ["H", "2a", 0.2876, 0.1506, 0.4831], ["H", "2a", 0.3131, 0.1348, 0.0538], ["H", "2a", 0.3067, 0.0526, 0.3691], ["H", "2a", 0.3042, 0.4211, 0.5564], ["H", "2a", 0.5215, 0.4675, 0.1002], ["H", "2a", 0.5577, 0.3416, 0.6227], ["H", "2a", 0.5571, 0.1657, 0.3219], ["H", "2a", 0.586, 0.0608, 0.8654], ["H", "2a", 0.6032, 0.1894, 0.4802], ["H", "2a", 0.6847, 0.1177, 0.0306], ["H", "2a", 0.8629, 0.2769, 0.2198], ["H", "2a", 0.9575, 0.0795, 0.4762], ["H", "2a", 0.9582, 0.0087, 0.6096], ["H", "2a", 0.9463, 0.4014, 0.1491], ["Si", "2a", 0.5578, 0.4477, 0.8035], ["C", "2a", 0.0322, 0.0004, 0.559], ["C", "2a", 0.1652, 0.1977, 0.9887], ["C", "2a", 0.2098, 0.1309, 0.3756], ["C", "2a", 0.3497, 0.3206, 0.3142], ["C", "2a", 0.4788, 0.435, 0.6291], ["C", "2a", 0.5631, 0.2456, 0.39], ["C", "2a", 0.6395, 0.155, 0.9325], ["C", "2a", 0.824, 0.2162, 0.9424], ["C", "2a", 0.9894, 0.35, 0.2415], ["O", "2a", 0.3238, 0.4399, 0.2533], ["O", "2a", 0.8038, 0.3381, 0.8864], ["S", "2a", 0.4252, 0.2866, 0.8594], ["S", "2a", 0.7689, 0.3792, 0.4392], ["Cl", "2a", 0.6688, 0.0057, 0.6946]], "relaxed_in": "r²SCAN+rVV10", "starting_structure": "a measured one from the Crystallography Open Database"}, "ground_state": {"method": "r²SCAN+rVV10", "program": "dft", "energy_above_hull_meV_per_atom": 190, "magnetic_order": "none"}, "notes_on_the_results": {"notes": ["By Löwdin's projections, Cl's p orbital along the axis of Vzz holds 1.90 electrons, and the two across it 1.92 each on average. These counts move charge from anions to cations, so they compare only between sites with like neighbours, and to about 0.03 electron. In our tests an imbalance of under 0.2 electron followed the gradient poorly.", "Where the asymmetry is near 1, Vzz's sign and axis say little."]}, "run_times": {"this_property": ["r²SCAN+rVV10 single point with electric field gradients (72 atoms, 54 k-points): 28 s on 16 vCPUs (AMD EPYC).", "r²SCAN+rVV10 single point (72 atoms, 54 k-points): 60 s on 16 vCPUs (Intel Xeon).", "Together these used 23 vCPU-minutes."]}}